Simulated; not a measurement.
{"formula": "LaGa2Sn2", "space_group": "Cmcm", "property": "orbital make-up of the electronic states", "method": {"name": "r²SCAN, with Löwdin's projections of the states", "program": "our DFT code", "known_error": "In our tests on 61 crystals, our DFT code and VASP agreed within 0.05 eV on a centre and 1 point on a share nine times in ten, but another choice of orbitals often changes a share by 10 to 60% of itself, and typically moves a centre by 0.1 eV, or by 0.3 for an early metal's d and 0.7 for a metal's p."}, "notes": ["Our DFT code projects the states on free atoms' orbitals, made orthogonal by Löwdin's method, and our own script averages over energy, so counts and shares are approximate.", "A shell's centre is the mean energy of the middle 80% of its filled states, over all its element's atoms, and its marks are the means around their 10% and 90% points. Its count includes its share of the bonds, so a formally empty shell has one too.", "Energies are from the Fermi level, and states are counted down to −12 eV, or −17 for La 5d, Ga 4s, Ga 4p, Sn 5s and Sn 5p. A shell may have gaps between its marks, so its centre is a mean and needn't be a level. Weight in a distant band can pull a mark far out, and the centre too.", "Densities of states are of both spins, and are converged to about 5%, except beside narrow peaks and in dips. Those at the Fermi level are averaged over about 0.1 eV, so beside a steep edge they take in its tail.", "The rest of the states lies in shells that aren't named, such as most elements' outer s, or in no orbital, as between the atoms. Most metals' empty p shells aren't projected on, so their neighbours' counts and shares take in part of that weight.", "The d shell of La is wide enough to take in part of the neighbours' states, so its weight in the filled states and at the Fermi level can be too high.", "The f shell of La is empty in the free atom, so its count is mixed in from other states, and its weight in the filled states and at the Fermi level depends much on the projection.", "These states are calculated without spin–orbit coupling, which would split Sn 5p.", "The remaining notes are on the crystal's structure and ground state.", "r²SCAN puts grey tin, the reference for Sn, about 0.1 eV per atom too far below white tin, the metal (against the real difference in Mehl et al., arXiv:2010.07168). So a metal's formation energy can be about 0.1 eV too high for each Sn atom, as our fit to measured intermetallics also finds, with a wide scatter. That changes its energy above the hull only where elemental Sn is a competing phase."], "structure": {"cell": {"a": 4.713, "b": 21.826, "c": 4.721}, "sites": [["La", "4c", 0, 0.1347, 0.25], ["Ga", "4c", 0, 0.5347, 0.25], ["Ga", "4c", 0, 0.9731, 0.25], ["Sn", "4c", 0, 0.3832, 0.25], ["Sn", "4c", 0, 0.7509, 0.25]], "relaxed_in": "r²SCAN", "starting_structure": "a calculated one from the Alexandria database"}, "values": {"filled_shells": {"La 5d": {"electrons_per_atom": 2.4, "centre_eV": -2.59, "lower_mark_eV": -7.1, "upper_mark_eV": -0.5}, "La 4f": {"electrons_per_atom": 0.2, "centre_eV": -1.38, "lower_mark_eV": -4.7, "upper_mark_eV": -0.1}, "Ga 4s": {"electrons_per_atom": 1.2, "centre_eV": -5.87, "lower_mark_eV": -10.1, "upper_mark_eV": -1.5}, "Ga 4p": {"electrons_per_atom": 1.9, "centre_eV": -3.99, "lower_mark_eV": -9.0, "upper_mark_eV": -0.8}, "Sn 5s": {"electrons_per_atom": 1.5, "centre_eV": -6.87, "lower_mark_eV": -9.0, "upper_mark_eV": -3.0}, "Sn 5p": {"electrons_per_atom": 2.4, "centre_eV": -2.41, "lower_mark_eV": -6.4, "upper_mark_eV": -0.6}}, "states_at_the_fermi_level_per_eV_per_atom": 0.44, "mean_states_per_eV_per_atom_in_ranges_from_the_fermi_level": {"−1.5 to 0 eV": 0.5, "−0.3 to 0 eV": 0.45, "0 to 0.3 eV": 0.44, "0 to 1.5 eV": 0.56}, "shares_at_the_fermi_level_percent": {"Sn 5p": 34, "Ga 4p": 22, "La 5d": 21, "Ga 4s": 9, "La 4f": 6, "Sn 5s": 5, "the rest": 3}, "states_at_the_fermi_level_per_eV_per_atom_of_its_element": {"La 5d": 0.46, "La 4f": 0.14, "Ga 4s": 0.097, "Ga 4p": 0.24, "Sn 5s": 0.054, "Sn 5p": 0.38}}, "ground_state": {"method": "r²SCAN", "program": "our DFT code", "energy_above_hull_meV_per_atom": 119, "magnetic_order": "none"}, "notes_on_the_results": {"notes": ["Within 1.5 eV of the Fermi level the density of states, per eV and atom and averaged over about 0.1 eV, is highest (0.70) at +0.85 eV. Within 1.5 eV of the Fermi level it is lowest (0.37) at −0.50 eV."]}, "run_times": {"this_property": ["Our DFT code, r²SCAN single point with density of states (10 atoms, 8×8×8 k-mesh, 14×14×14 k-mesh for the density of states): 70 s on 16 vCPUs (AMD EPYC)."]}}